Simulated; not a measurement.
{"formula": "GaP", "space_group": "F-43m", "property": "the optical frequencies, with the atoms that move in each", "method": {"name": "lattice dynamics at Γ, starting from the crystal as relaxed in B3LYP", "program": "our DFT code", "run_in": "B3LYP", "as_run": ["Our DFT code calculated the vibrations at Γ by perturbation theory in B3LYP, for the relaxed crystal."], "in_general": "The harmonic frequencies at the zone centre of the primitive cell are calculated in the ground state's own method and magnetic order, for a metal or an insulator. They leave out the longitudinal shift, anharmonicity and the rest of the zone, so they can't show that a crystal is stable. Against 15 or more crystals' measurements, r²SCAN's and HSE06's highest frequency was typically 2 or 3% off, more if soft. Our DFT code gives the force constants, or VASP the forces on displaced atoms, from which our own scripts take them. The scripts impose the crystal's symmetry and the acoustic sum rule, and find the modes."}, "notes": ["Our DFT code calculated the vibrations at Γ by perturbation theory in B3LYP, for the relaxed crystal."], "values": {"lowest_optical_vibration_at_Γ_in_cm⁻¹": 349, "highest_vibration_at_Γ_without_the_longitudinal_shift_in_cm⁻¹": 349}, "structure": {"cell": {"a": 5.531}, "sites": [["Ga", "4a", 0, 0, 0], ["P", "4c", 0.25, 0.25, 0.25]], "relaxed_in": "B3LYP", "starting_structure": "a measured one from the Crystallography Open Database"}, "notes_on_the_results": {"notes": ["Optical vibrations at Γ in cm⁻¹: 349 (×3). Its kinetic energy is 69% P and 31% Ga. In a polar crystal these are the transverse frequencies.", "Each element's frequency in cm⁻¹, if one of its atoms moved in every primitive cell, all in step, with the other atoms held, as a root mean square over sites and directions: Ga 193 and P 290. That leaves out the forces between an atom and its own copies, the nearest 3.9 Å away, so an atom that moved alone could be far faster. The root mean square of all the frequencies at Γ, with the three acoustic ones as zero, is 247 cm⁻¹."]}, "run_times": {"this_calculation": ["Our DFT code, B3LYP DFPT Γ-point phonons with their ground state (2 atoms, 7×7×7 k-mesh): 27 s on 16 vCPUs (Intel Xeon)."]}}